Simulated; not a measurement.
{"formula": "ScZrN", "space_group": "P3m1", "property": "orbital make-up of the electronic states", "method": {"name": "r²SCAN, with Löwdin's projections of the states", "program": "our DFT code", "known_error": "In our tests on 61 crystals, our DFT code and VASP agreed within 0.05 eV on a centre and 1 point on a share nine times in ten, but another choice of orbitals often changes a share by 10 to 60% of itself, and typically moves a centre by 0.1 eV, or by 0.3 for an early metal's d and 0.7 for a metal's p."}, "notes": ["Our DFT code projects the states on free atoms' orbitals, made orthogonal by Löwdin's method, and our own script averages over energy, so counts and shares are approximate.", "A shell's centre is the mean energy of the middle 80% of its filled states, over all its element's atoms, and its marks are the means around their 10% and 90% points. Its count includes its share of the bonds, so a formally empty shell has one too.", "What a shell has below the lowest energy that is counted, as in the 2s bands of N, O and F, is left out, so its count can be short.", "Energies are from the Fermi level, and states are counted down to −12 eV. A shell may have gaps between its marks, so its centre is a mean and needn't be a level. Weight in a distant band can pull a mark far out, and the centre too.", "Densities of states are of both spins, and are converged to about 5%, except beside narrow peaks and in dips. Those at the Fermi level are averaged over about 0.1 eV, so beside a steep edge they take in its tail.", "The rest of the states lies in shells that aren't named, such as most elements' outer s, or in no orbital, as between the atoms. Most metals' empty p shells aren't projected on, so their neighbours' counts and shares take in part of that weight.", "The d shell of Sc is wide enough to take in part of the neighbours' states, so its weight in the filled states and at the Fermi level can be too high.", "The remaining notes are on the crystal's structure and ground state.", "r²SCAN can give a metal moments that are too large, or that the real one lacks, and can choose the wrong order."], "structure": {"cell": {"a": 3.243, "c": 5.351}, "sites": [["Sc", "1a", 0, 0, 0], ["Zr", "1b", "1/3", "2/3", 0.4634], ["N", "1c", "2/3", "1/3", 0.2241]], "relaxed_in": "r²SCAN", "starting_structure": "a calculated one from the Alexandria database"}, "values": {"filled_shells": {"Sc 3d": {"electrons_per_atom": 1.7, "centre_eV": -2.13, "lower_mark_eV": -5.0, "upper_mark_eV": -0.4}, "Zr 4d": {"electrons_per_atom": 2.7, "centre_eV": -2.07, "lower_mark_eV": -5.2, "upper_mark_eV": -0.3}, "N 2p": {"electrons_per_atom": 4.1, "centre_eV": -4.63, "lower_mark_eV": -5.5, "upper_mark_eV": -3.6}}, "states_at_the_fermi_level_per_eV_per_atom": 0.53, "mean_states_per_eV_per_atom_in_ranges_from_the_fermi_level": {"−1.5 to 0 eV": 0.68, "−0.3 to 0 eV": 0.42, "0 to 0.3 eV": 0.54, "0 to 1.5 eV": 0.51}, "shares_at_the_fermi_level_percent": {"Zr 4d": 54, "Sc 3d": 27, "N 2p": 6, "the rest": 14}, "states_at_the_fermi_level_per_eV_per_atom_of_its_element": {"Sc 3d": 0.42, "Zr 4d": 0.85, "N 2p": 0.1}}, "ground_state": {"method": "r²SCAN", "program": "our DFT code", "energy_above_hull_meV_per_atom": 101, "magnetic_order": "ferromagnetic", "kind_of_order_is_decided_in_this_method": false}, "notes_on_the_results": {"notes": ["Within 1.5 eV of the Fermi level the density of states, per eV and atom and averaged over about 0.1 eV, is highest (1.46) at −0.80 eV. It stays above half of that from −0.93 to −0.53 eV. Within 1.5 eV of the Fermi level it is lowest (0.26) at +1.15 eV."]}, "run_times": {"this_property": ["Our DFT code, r²SCAN single point with density of states (3 atoms, 1,183 k-points, 6,348-point k-mesh for the density of states, spin-polarised): 67 s on 4 vCPUs (AMD EPYC)."]}}